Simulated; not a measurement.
{"formula": "MnS2", "space_group": "Pa-3", "property": "refractive index and optical absorption", "method": {"name": "r²SCAN by independent particles, moved to HSE06's gap, without excitons, local fields, phonons or spin–orbit coupling", "program": "dft", "known_error": "We have no test on magnets, and in our tests on 54 other crystals with direct gaps over 1.2 eV, it missed the refractive index measured below the gap by 3% on average."}, "notes": ["In a magnet one shift for all transitions is crude, and those within an ion's own shell, which colour many such crystals, are missing. Its magnetic order, with its orbitals, has less symmetry than the given structure, and so adds to any difference between polarisations. Domains, or warmth, would average that part out.", "The onsets share the error of HSE06's gap. In our tests on eight chalcogenides of divalent manganese, HSE06 missed the measured gap by 0.3 eV on average, and was about 1 eV too narrow in the one oxide.", "The remaining notes are on the crystal's structure and ground state.", "A real form can lie above another if it is made at high pressure or temperature. DFT can also misrank two forms, as r²SCAN puts rutile above anatase, and hcp Co above bcc.", "r²SCAN can choose the wrong magnetic order, or give one to a crystal that really has none."], "caution": "Some of these results are doubtful; see the notes after them.", "structure": {"cell": {"a": 6.056}, "sites": [["Mn", "4a", 0, 0, 0], ["S", "8c", 0.4004, 0.4004, 0.4004]], "relaxed_in": "r²SCAN", "starting_structure": "a measured one from the Crystallography Open Database"}, "values": {"refractive_index_at_long_wavelengths": 2.7, "electronic_permittivity": 7.27, "refractive_index_at_589_nm": 3.02, "abbe_number": null, "onset_of_direct_absorption_at_1_per_μm_eV": 2.4, "onset_above_band_gap_eV": 0.19, "onset_of_direct_absorption_at_10_per_μm_eV": 2.6, "direct_absorption_at_589_nm_per_μm": 0, "efficiency_of_an_ideal_solar_cell_0.5_μm_thick_by_direct_absorption_percent": 13.0}, "measured": ["Measured: electronic permittivity 6.139 (hauerite, pyrite type, infrared spectrum).", "Measured: refractive index 2.69 (hauerite, at 671 nm).", "Measured: refractive index 2.69 (hauerite, single crystal, at 671 nm, lithium light).", "Measured: refractive index 2.58 (hauerite, at 910 nm)."], "ground_state": {"method": "r²SCAN", "program": "dft", "energy_above_hull_meV_per_atom": 64, "magnetic_order": "antiferromagnetic"}, "notes_on_the_results": {"notes": ["Every transition is moved up by 1.11 eV, which makes the least direct gap 2.40 eV, as in HSE06. The band gap in HSE06 is 2.21 eV, and without phonons nothing is absorbed between the two.", "The transition across r²SCAN's least direct gap is weak: its Kane energy 2|p|²/m is 0.06 eV, as a mean over polarisations. That is summed over the 2 transitions within about 0.03 eV of the lowest. The first transition at that point whose mean Kane energy is 1 eV or more lies 1.59 eV higher.", "The polarisations' onsets lie close together: their spread, from where one reaches 1 per μm to where all do, is 0.01 eV.", "Up to 9 eV, the mean ε₂, smoothed, has peaks of 8.1 at 3.6 eV, 5.4 at 4.9 eV and 8.9 at 8.1 eV.", "The mean index rises by 0.4382 from 656 to 486 nm, for an Abbe number of 4.6, which doesn't count, since the crystal absorbs at or near those wavelengths.", "Sunlight (AM1.5G) offers 10.5 mA/cm² above the band gap of 2.21 eV, of which a film 500 nm thick on a mirror, with no reflection at its front, absorbs 7.4 by direct transitions. With only the radiative loss of a perfect absorber with that gap, a film's efficiency would be 13.0%.", "The order of its spins splits polarisations that the given structure makes alike, so the spread of the onsets is unsure, and the birefringence may owe something to that order.", "The remaining notes are on the crystal's structure and ground state.", "The crystal lies 64 meV per atom above another structure of this formula, one built by analogy with a form of VS₂, in space group P-3m1.", "In its magnetic order, a distortion shifts atoms by up to 0.02 Å, which is averaged out in the structure that is given.", "Without a U, the gap in r²SCAN of a compound with moments on an open d shell can be several times too narrow."]}, "run_times": {"this_property": ["HSE06 single point with band energies (24 atoms, 18 k-points, bands at 8 k-points, spin-polarised): 3.0 min on 16 vCPUs (AMD EPYC).", "r²SCAN single point with independent-particle optics, 2 runs (24 atoms, 128 k-points, spin-polarised): 53 s (1 k-point for the optics, 73 empty bands) and 19 min (128 empty bands) on 16 vCPUs (AMD EPYC).", "Together these used 6.0 vCPU-hours."]}}